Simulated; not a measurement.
{"formula": "CaIr2Ga2", "space_group": "I4/mmm", "property": "Bader charges", "method": {"name": "r²SCAN, with Bader's analysis of the density", "program": "our DFT code", "known_error": "In our tests on over 100 crystals, our DFT code's and VASP's mean charges of an element differed by 0.01 e in the median, and by about 0.3 e at most, in perchlorates, where our DFT code's match a calculation with all the electrons."}, "notes": ["A Bader charge is not an oxidation state: in a salt it's usually smaller, and in an alloy it also counts how the atoms share the space.", "Our own script averages the atoms' charges, and gives any maximum of the density on a bond between two like atoms of a non-metal or metalloid to those atoms.", "Electrons between the atoms, as in an electride, count as an atom's unless the density has a maximum there.", "The values leave out spin–orbit coupling."], "structure": {"cell": {"a": 4.182, "c": 10.538}, "sites": [["Ca", "2a", 0, 0, 0], ["Ir", "4e", 0, 0, 0.3836], ["Ga", "4d", 0, 0.5, 0.25]], "relaxed_in": "r²SCAN", "starting_structure": "a calculated one from the Open Quantum Materials Database"}, "values": {"mean_charges_e": {"Ca": 1.46, "Ir": -1.27, "Ga": 0.54}, "mean_basin_volumes_Å3": {"Ca": 13.2, "Ir": 25.4, "Ga": 14.0}}, "ground_state": {"method": "r²SCAN", "program": "our DFT code", "energy_above_hull_meV_per_atom": 49, "magnetic_order": "none"}, "notes_on_the_results": {"notes": ["The remaining notes are on the crystal's structure and ground state.", "The crystal lies 49 meV per atom above another structure of this formula, one from OQMD in space group P4/nmm."]}, "run_times": {"this_property": ["Our DFT code, r²SCAN single point with Bader charges (5 atoms, 972 k-points): 16 s on 4 vCPUs (Intel Xeon)."]}}